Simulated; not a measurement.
{"formula": "Ti2Mn", "space_group": "Cmcm", "property": "electric field gradients and quadrupole couplings", "method": {"name": "r²SCAN", "program": "dft", "known_error": "In our tests on 74 crystals, none a known magnet or with a U, 83 quadrupole couplings lay typically 10% from the measured ones, but small ones can be far off, and in four salts with nearly degenerate d orbitals Fe's Mössbauer splittings were mostly 1.6 to 3 times too large."}, "notes": ["The gradients are for atoms at rest. Vzz is the tensor's principal value of largest size. A coupling is the size of eQVzz/h, for the isotope's tabulated quadrupole moment Q (Stone, IAEA, INDC(NDS)-0833, 2021). A site's number counts its element's sites in the structure's order.", "The gradients are those of the magnetic state, whose order, uneven filling of the orbitals or slight distortion can give a site a gradient or an asymmetry that the structure's symmetry forbids. Where it makes a site's atoms differ, the largest is given. An NQR line leaves out the hyperfine field of that order, which would split it."], "caution": "Some of these results are doubtful; see the notes after them.", "values": {"sites": {"Ti1": {"Vzz_1e21_V_per_m2": -2.31, "asymmetry": 0.03, "isotope": "49Ti", "quadrupole_coupling_size_MHz": 13.8, "highest_NQR_line_MHz": 2.96}, "Ti2": {"Vzz_1e21_V_per_m2": 3.4, "asymmetry": 0.09, "isotope": "49Ti", "quadrupole_coupling_size_MHz": 20.3, "highest_NQR_line_MHz": 4.35}, "Mn": {"Vzz_1e21_V_per_m2": 1.7, "asymmetry": 0.35, "Vzz_axis": "along b", "isotope": "55Mn", "quadrupole_coupling_size_MHz": 13.6, "highest_NQR_line_MHz": 3.98}}}, "structure": {"cell": {"a": 3.022, "b": 13, "c": 4.443}, "sites": [["Ti", "4c", 0, 0.0747, 0.25], ["Ti", "4c", 0, 0.775, 0.25], ["Mn", "4c", 0, 0.4223, 0.25]], "relaxed_in": "r²SCAN", "starting_structure": "a calculated one from the Open Quantum Materials Database"}, "ground_state": {"method": "r²SCAN", "program": "dft", "energy_above_hull_meV_per_atom": 19, "magnetic_order": "antiferromagnetic"}, "notes_on_the_results": {"notes": ["By Löwdin's projections, Mn's d orbitals hold 6.05 electrons, and dxy + dx²−y² − (dxz + dyz)/2 − dz² is −0.07, with z along the axis of Vzz. These counts move charge from anions to cations, so they compare only between sites with like neighbours, and to about 0.03 electron. A positive imbalance makes Vzz more positive, but uneven p orbitals, which aren't counted, often outweigh it.", "At Ti1 and Ti2, a coarser mesh of k-points may change the gradient by up to a quarter, or by 0.04 × 10²¹ V/m² where it is small.", "The remaining notes are on the crystal's structure and ground state.", "DFT often gives a metal weak moments that the real one lacks, so this one's may not be real."]}, "run_times": {"this_property": ["r²SCAN single point with electric field gradients, 2 runs (12 atoms, spin-polarised): 38 s (528 k-points) and 58 s (1,056 k-points) on 16 vCPUs (AMD EPYC).", "r²SCAN single point (12 atoms, 560 k-points, spin-polarised): 47 s on 16 vCPUs (AMD EPYC).", "Together these used 38 vCPU-minutes."]}}